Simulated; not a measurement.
{"formula": "AgCuHgGeS4", "space_group": "I-4", "property": "surface energy and band edges", "of": {"face": "(1 0 1)", "terminations": ["S, with Cu at 0.41 Å beneath it as cut", "Hg, with S at 0.66 Å beneath it as cut"]}, "method": {"name": "r²SCAN on a slab", "program": "dft"}, "notes": ["The cut breaks 5.8 Hg–S (2.59 Å), 2.9 Ag–S (2.53 Å) and 2.9 Cu–S (2.29 Å) bonds per nm², for the two new faces together.", "The slab's two sides differ, so its energy and stress are their means, and any pair of numbers is in the order of the terminations.", "The slab is bare and stoichiometric. A learned potential (PET-OMat) chose its cut.", "The values leave out spin–orbit coupling.", "The remaining notes are on the crystal's structure and ground state.", "r²SCAN puts Cu's and Ag's filled d levels too high, so such a compound's gap is typically 0.6 to 1.1 eV too narrow, and can close."], "caution": "Some of these results are doubtful; see the notes after them.", "values": {"mean_surface_energy_J_per_m2": null, "ionisation_energy_eV": null, "electron_affinity_eV": null}, "structure": {"cell": {"a": 5.632, "c": 10.804}, "sites": [["Ag", "2a", 0, 0, 0], ["Cu", "2b", 0, 0, 0.5], ["Hg", "2c", 0, 0.5, 0.25], ["Ge", "2d", 0, 0.5, 0.75], ["S", "8g", 0.2051, 0.2579, 0.6237]], "relaxed_in": "r²SCAN", "starting_structure": "a calculated one from the Open Quantum Materials Database", "slab": {"atoms": 80, "thickness_A": 25.0, "surface_cell": {"a": 6.71, "b": 10.42, "gamma": 79.0}}}, "ground_state": {"method": "r²SCAN", "program": "dft", "energy_above_hull_meV_per_atom": 6, "magnetic_order": "none"}, "notes_on_the_results": {"notes": ["As cut, the slab has an electric field inside, from a polar cut or from charge that passes between its sides, and it wasn't relaxed. Another termination of this face needn't have one. Such a field tilts a slab's levels, and makes its energy depend on its thickness. So its figures are unreliable, and none is given as a value."], "on_the_method": {"known_error": "None applies, since it gives no value."}}, "run_times": {"this_property": ["The learned potential PET-OMat, first guess at the structure, which DFT may not use (8 atoms): 8 s on 4 vCPUs (AMD EPYC).", "The learned potential PET-OMat, screening and relaxations of candidate slabs, 3 runs (at most 128 atoms): from 45 s (1 face) to 5.4 min (14 faces) on 16 vCPUs (AMD EPYC), summing to 7.3 min.", "r²SCAN single point, 24 runs: from 17 s (16 atoms, 105 k-points) to 7.6 min (96 atoms, 30 k-points, cell with vacuum) on 16 vCPUs (AMD EPYC), summing to 43 min.", "r²SCAN single point (8 atoms, 180 k-points): 24 s on 4 vCPUs (AMD EPYC).", "r²SCAN relaxation in a fixed cell, 6 runs (cell with vacuum): from 55 s (48 atoms, 8 k-points, 5 steps) to 4.1 min (80 atoms, 12 k-points, 7 steps) on 16 vCPUs (AMD EPYC), summing to 11 min.", "r²SCAN single point with band energies, 3 runs (15 k-points, cell with vacuum): from 1.7 min (48 atoms, bands at 22 k-points) to 3.6 min (80 atoms, bands at 17 k-points) on 16 vCPUs (AMD EPYC), summing to 8.2 min.", "r²SCAN single point with band energies (8 atoms, 5×5×5 k-mesh, bands at 1 k-point): 11 s on 4 vCPUs (AMD EPYC).", "HSE06 single point with band energies (8 atoms, 5×5×5 k-mesh, bands at 1 k-point): 33 s on 16 vCPUs (AMD EPYC).", "HSE06 single point, 3 runs (6 k-points, cell with vacuum): from 14 min (32 atoms) to 39 min (48 atoms) on 16 vCPUs (AMD EPYC), summing to 87 min.", "Together these used 42 vCPU-hours.", "These runs were for 5 cuts of its faces together."]}}